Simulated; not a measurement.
{"formula": "CaPt6Ga4", "space_group": "P-6m2", "property": "electric field gradients and quadrupole couplings", "method": {"name": "r²SCAN", "program": "dft", "known_error": "These runs use's own PAW data, which differ from the ground state's."}, "notes": ["The gradients are for atoms at rest. Vzz is the tensor's principal value of largest size. A coupling is the size of eQVzz/h, for the isotope's tabulated quadrupole moment Q (Stone, IAEA, INDC(NDS)-0833, 2021). A site's number counts its element's sites in the structure's order.", "Spin–orbit coupling is left out, which can move the gradients at and beside Pt. In our tests it moved some heavy elements' by next to nothing, and Bi's in Bi₂Se₃ by over half."], "caution": "Some of these results are doubtful; see the notes after them.", "structure": {"cell": {"a": 7.31, "c": 3.901}, "sites": [["Ca", "1a", 0, 0, 0], ["Pt", "3j", 0.5329, 0.4671, 0], ["Pt", "3k", 0.1975, 0.8025, 0.5], ["Ga", "1c", "1/3", "2/3", 0], ["Ga", "3k", 0.8033, 0.1967, 0.5]], "relaxed_in": "r²SCAN", "starting_structure": "a calculated one from the Alexandria database"}, "values": {"sites": {"Ca": {"Vzz_1e21_V_per_m2": -1.86, "asymmetry": 0.0, "isotope": "43Ca", "quadrupole_coupling_size_MHz": 1.84, "highest_NQR_line_MHz": 0.394}, "Pt1": {"Vzz_1e21_V_per_m2": -6.8, "asymmetry": 0.17, "Vzz_axis": "at right angles to c (towards a neighbouring Ga)"}, "Pt2": {"Vzz_1e21_V_per_m2": -8.38, "asymmetry": 0.36, "Vzz_axis": "at right angles to c"}, "Ga1": {"Vzz_1e21_V_per_m2": 1.9, "asymmetry": 0.0, "isotope": "69Ga", "quadrupole_coupling_size_MHz": 7.86, "highest_NQR_line_MHz": 3.93}, "Ga2": {"Vzz_1e21_V_per_m2": 6.32, "asymmetry": 0.94, "isotope": "69Ga", "quadrupole_coupling_size_MHz": 26.1, "highest_NQR_line_MHz": 14.8}}}, "ground_state": {"method": "r²SCAN", "program": "dft", "energy_above_hull_meV_per_atom": 0, "magnetic_order": "none"}, "notes_on_the_results": {"notes": ["At Pt2, a coarser mesh of k-points changes the gradient by 6%.", "By Löwdin's projections in the DFT code, Pt1's d orbitals hold 9.02 electrons, and dxy + dx²−y² − (dxz + dyz)/2 − dz² is +0.02, with z along the axis of Vzz; Pt2's d orbitals hold 9.08 electrons, and dxy + dx²−y² − (dxz + dyz)/2 − dz² is +0.06, with z along the axis of Vzz. These counts move charge from anions to cations, so they compare only between sites with like neighbours, and to about 0.03 electron. A positive imbalance makes Vzz more positive, but uneven p orbitals, which aren't counted, often outweigh it.", "The gradient at Pt1 and Pt2 is what is left of large parts that cancel.", "At Ca, Ga1 and Ga2, a coarser mesh of k-points may change the gradient by up to a quarter, or by 0.04 × 10²¹ V/m² where it is small.", "We haven't compared a gradient at Pt1 and Pt2 with measurement, so the known error doesn't cover it.", "Where the asymmetry is near 1, Vzz's sign and axis say little."]}, "run_times": {"this_property": ["r²SCAN single point with electric field gradients (11 atoms, 1,296 k-points): 95 s on 4 vCPUs (Intel Xeon).", "r²SCAN single point with electric field gradients on a coarser k-mesh as a check (11 atoms, 637 k-points): 38 s on 4 vCPUs (Intel Xeon).", "r²SCAN single point (11 atoms, 637 k-points): 47 s on 4 vCPUs (AMD EPYC).", "Together these used 12 vCPU-minutes."]}}